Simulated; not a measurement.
{"property": "binding of a point defect to a dislocation", "host": "BAs", "host_structure": "zinc-blende", "dislocation": "30° Shockley partial", "burgers_vector": "1/6⟨112⟩, 1.95 Å long", "line": "⟨110⟩", "glide_plane": "{111}", "core": "As core", "form": "glide set, with its core atoms paired along the line", "defect": "Bi in place of As", "series": ["Substitutes for As, and its vacancy, at the 30° Shockley partial (As core) in BAs, by defect", "Bi in place of As at the dislocations of BAs, by dislocation"], "definition": "The defect's energy in the perfect crystal less that at its best place found at the core, each over the same cell without it, so that a positive value means attraction. The defect is defined by the atoms added and removed, and may take any shape. The main value has the Fermi level at the middle of each method's own gap, and on each side the charge that HSE06 makes stable there, among those found. The cores' own bands keep their filling.", "cell": "A periodic cell of 576 atoms, 13.5 Å long along the line, has two straight dislocations of opposite sign, joined by a ribbon of intrinsic stacking fault. Each lies 16 Å from the nearest other, and the cell was strained to cancel its mean stress, except along the line. The two cores are chemically unlike, and can carry opposite charges, which shifts each one's electrostatic potential. One dislocation takes the defect.", "method": "Plane-wave PAW DFT in our DFT code, at 0 K, with no vibrations or spin–orbit coupling. Every run has a cutoff of 330 eV (the middle of its fade, and below the program's default for many elements), with our DFT code's larger frozen core for As, and Gaussian smearing of 0.01 eV. r²SCAN relaxed the structures, at its own lattice. The values in HSE06 and a dielectric-dependent r²SCAN hybrid (10.7% exact exchange, which is 1/ε∞ in r²SCAN) are single points on those. Each supercell's energy follows our DFT code's search for lower electronic states, magnetic ones included. The reference is a perfect supercell of 576 atoms with the same length along the line. Forces are under 0.02 eV/Å, at the k-point (¼, ¼, ¼). Charged cells have Kumagai and Oba's correction, with r²SCAN's static permittivity (a mean of 9.4), and the two cells are aligned by the potential at the atoms farthest from the cores. A charge counts only where our own test finds its carriers bound to the defect, and not spread through the cell or along a core. A carrier that only a hybrid's own relaxation would trap is missed.", "search": "At the core the learned potential PET-MAD made 62 relaxations, from unlike sites and from random leaps. At each charge of the main search another learned potential relaxed 40 starts. DFT relaxed 24 structures: the lowest of those and some sites picked for their strain or bonding, and at other charges its own lowest and some with a bond opened. The perfect crystal was searched likewise, with 3 in DFT.", "known_errors": "This kind of calculation missed its small check against measurements. In Si, r²SCAN binds neutral O 44% and neutral B 90% more strongly than measured, and neutral Au 53% more weakly, though measurements average over sites. A weaker check of sites, mostly against images of nitride alloys, passed with 9 of 10: in eight cases in GaN, AlN and diamond (four from one experiment) r²SCAN puts the solute on the observed side of the core, as its size alone would, and in GaN it picks the dislocation that gathers more Al, but not the one that gathers more Mg. Binding energies in other hosts, and the charge levels, are unchecked. In 15 repeats, a cell with 1.8 times the atoms changed r²SCAN's binding by 0.025 eV (3%) on average, and by up to 0.08 eV (20%) for a charged dopant in GaAs. In 5, a longer line changed it by 0.016 eV (1%) on average. In 29 random cases, two searches from different seeds, one twice as wide and neither with exchanges of atoms, gave main values within 0.05 eV in 25. For a vacancy and an interstitial in SiC they differed by 0.6 and 0.7 eV (19 and 66%). In 6 cases the energy at some charge differed by over 0.1 eV, so the other charges and the levels are less sure. On 67 bindings in 14 semiconductors, r²SCAN in VASP differed by 0.024 eV (2%) on average, and at most by 0.18 eV (43%), for Cu in InP. That leaves out five in which VASP ended in another spin state, and those in which it gave no value. In 58 tests of r²SCAN, PBEsol and RPBE on small cells, these settings gave forces within 0.5% of those at 600 eV with the default cores.", "doubts": ["Some of these results are doubtful; see the notes after them."], "charge": {"at_the_core": 0, "in_the_perfect_crystal": 0}, "binding_energy_eV": {"r²SCAN": 0.52, "HSE06": 0.52, "dielectric-dependent r²SCAN hybrid": 0.53}, "by_charge": {"+2": {"r²SCAN at the core": "leaves holes in a band", "r²SCAN in the perfect crystal": "leaves holes in a band"}, "0": {"r²SCAN at the core": "4 B at 2.28–2.33 Å, 0.0 μB", "r²SCAN in the perfect crystal": "4 B at 2.26 Å, 0.0 μB", "binding_eV": {"r²SCAN": 0.52, "HSE06": 0.52}}, "−1": {"r²SCAN at the core": "3 B at 2.24 Å, 1.0 μB, but not stable while the clean core is neutral, so the core itself may hold these carriers", "r²SCAN in the perfect crystal": "not calculated"}, "−2": {"r²SCAN at the core": "4 B at 2.28–2.33 Å, 0.0 μB, but not stable while the clean core is neutral, so the core itself may hold these carriers", "r²SCAN in the perfect crystal": "leaves electrons in a band"}}, "charge_levels": {"about": "Transitions between the charges that count, in eV above the perfect crystal's valence edge, so with no shallow, hydrogen-like ones. HSE06 has only the charges that r²SCAN makes stable, or nearly so, in or near its gap, at the core or in the crystal. The core's are given only within the window in which the clean core stays neutral, as judged by the clean array's bands and by opening a bond to trap two carriers.", "r²SCAN": {"crystal's_gap": 1.4, "in_the_perfect_crystal": "none found", "window": [0.11, 0.7], "at_the_core": "none found", "binding_eV_with_the_Fermi_level_at_the_window's_ends": [0.52, 0.52]}, "HSE06": {"crystal's_gap": 1.84, "in_the_perfect_crystal": "none found", "window": [0.12, 1.16], "at_the_core": "none found", "binding_eV_with_the_Fermi_level_at_the_window's_ends": [0.52, 0.52]}}, "by_place": {"about": "r²SCAN's binding at each unlike place that it relaxed, with the charge 0 there and in the perfect crystal.", "columns": ["x from the core's middle (Å)", "y", "the clean site's volume (% over the crystal's)", "nearest atoms", "binding (eV)"], "rows": [[-1.6, 2.1, 6.6, "4 B at 2.28–2.33 Å", 0.52], [-1.6, 2.1, 5.8, "4 B at 2.27–2.34 Å", 0.49], [1.5, 2.1, 4.8, "4 B at 2.24–2.35 Å", 0.37], [-0.1, -0.8, 12.2, "3 B at 2.22–2.25 Å", 0.29], [0.0, -0.8, 12.8, "3 B at 2.22–2.26 Å", 0.27], [-9.4, 7.7, 0.0, "4 B at 2.26–2.27 Å", 0.0, "between the dislocations"], [0.9, -3.6, -4.6, "4 B at 2.22–2.27 Å", -0.39]]}, "structures_in_r²SCAN": {"about": "Of the main states. Atoms are given in Å from the guest, with z along the line, and at the core y normal to {111}. The crystal's nearest neighbours are 2.07 Å apart. A Löwdin charge depends on its basis, and suits only a comparison of the two places.", "clean_core": {"period_ang": 6.77, "in_6.77_ang_of_line": {"rings_of_3_4_5_or_7_atoms": {"5": 3}, "atoms_without_their_four_usual_neighbours": {"As bonded to 1 As and 3 B": 2}}, "shortest_and_longest_bonds_ang": {"B–As": [2.01, 2.19], "As–As": [2.6, 2.6]}, "least_and_greatest_bond_angle_deg": [93, 125]}, "at_the_core": {"ang_from_the_core's_middle": 2.6, "side": "away from the extra half-plane (stretched)", "clean_site's_Voronoi_volume_percent_over_the_crystal's": 6.6, "clean_site's_neighbours": {"B": 4}, "nearest_atoms": "4 B at 2.28–2.33 Å", "ang_off_its_site": 0.03, "host_atoms_that_moved_over_0.3_bonds": 0, "Lowdin_charge_e": 0.79, "moment_added_to_the_cell_muB": 0.0, "atoms": ["Bi 0.00 0.00 0.00", "B -1.11 0.78 1.83", "B -1.13 0.78 -1.83", "B -0.26 -2.25 -0.40", "B 2.19 0.70 0.38", "As -1.26 -2.82 1.33", "As 3.11 -0.02 -1.27", "As -0.07 0.01 -3.42", "As -1.01 2.83 -1.64", "As -0.07 0.02 3.43", "As 2.03 2.78 0.30", "As -3.06 0.05 1.64", "As -1.00 2.83 1.79", "As 1.52 -3.00 -1.04", "As -3.07 0.05 -1.79", "B 1.98 0.65 -3.05", "B -0.35 -2.05 3.07"]}, "in_the_perfect_crystal": {"nearest_atoms": "4 B at 2.26 Å", "ang_off_its_site": 0.0, "host_atoms_that_moved_over_0.3_bonds": 0, "Lowdin_charge_e": 0.83, "moment_added_to_the_cell_muB": 0.0, "relaxation_volume_from_the_cell's_pressure_ang3": 11.8, "atoms": ["Bi 0.00 0.00 0.00", "B -1.07 0.76 -1.84", "B -1.07 0.76 1.84", "B 2.13 0.76 0.00", "B 0.00 -2.26 0.00", "As -0.01 0.01 -3.42", "As -0.01 0.01 3.42", "As 2.98 0.01 -1.71", "As 2.98 0.01 1.71", "As 0.99 -2.81 -1.71", "As 0.99 -2.81 1.71", "As 1.99 2.80 0.00", "As -1.97 -2.81 0.00", "As -1.00 2.80 -1.72", "As -1.00 2.80 1.72", "As -2.97 0.01 1.72", "As -2.97 0.01 -1.72"]}}, "notes_on_the_results": {"doubts": ["In r²SCAN the clean cell would itself take up charge at that Fermi level, so the neutral line isn't the true reference there."]}, "run_times": ["r²SCAN relaxation of the host alone in the dipole's cell, with a search for lower electronic states, in our DFT code (576 atoms): 33 s on one H100.", "a search of a defect's sites and shapes, with the learned potential PET-MAD, 2 runs (576 atoms): 238 to 331 s each on 16 vCPUs (AMD EPYC 9755).", "r²SCAN relaxation of the defect in the dipole's cell, with a search for lower electronic states, in our DFT code, 24 runs (576 atoms): 21 to 55 s each on one H100.", "relaxations with a learned potential, and not DFT, 7 runs (576 atoms): 3 to 9 s each on one shared H100.", "r²SCAN relaxation of the host after the guest has left, in the dipole's cell, with a search for lower electronic states, in our DFT code, 3 runs (576 atoms): 22 to 35 s each on one H100.", "HSE06 single point of the defect in the dipole's cell, with a search for lower electronic states, in our DFT code, 2 runs (576 atoms): 37 to 39 s each on one H100.", "HSE06 single point of the host alone in the dipole's cell, with a search for lower electronic states, in our DFT code (576 atoms): 39 s on one H100.", "r²SCAN relaxation of carriers that the clean core traps, in the dipole's cell, with a search for lower electronic states, in our DFT code, 2 runs (576 atoms): 25 to 28 s each on one H100.", "HSE06 single point of carriers that the clean core traps, in the dipole's cell, with a search for lower electronic states, in our DFT code (576 atoms): 38 s on one H100.", "dielectric-dependent r²SCAN hybrid single point of the defect in the dipole's cell, with a search for lower electronic states, in our DFT code (576 atoms): 47 s on one H100.", "dielectric-dependent r²SCAN hybrid single point of the host alone in the dipole's cell, with a search for lower electronic states, in our DFT code (576 atoms): 48 s on one H100.", "r²SCAN relaxation of the host alone in the perfect supercell, with a search for lower electronic states, in our DFT code (576 atoms): 20 s on one H100.", "r²SCAN relaxation of the defect in the perfect supercell, with a search for lower electronic states, in our DFT code, 3 runs (576 atoms): 23 to 27 s each on one H100.", "HSE06 single point of the defect in the perfect supercell, with a search for lower electronic states, in our DFT code (576 atoms): 38 s on one H100.", "HSE06 single point of the host alone in the perfect supercell, with a search for lower electronic states, in our DFT code (576 atoms): 38 s on one H100.", "dielectric-dependent r²SCAN hybrid single point of the defect in the perfect supercell, with a search for lower electronic states, in our DFT code (576 atoms): 49 s on one H100.", "dielectric-dependent r²SCAN hybrid single point of the host alone in the perfect supercell, with a search for lower electronic states, in our DFT code (576 atoms): 47 s on one H100."]}